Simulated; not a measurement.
{"formula": "RuPt5", "space_group": "P4/mmm", "property": "Mössbauer parameters", "of": {"nucleus": "99Ru"}, "method": {"name": "r²SCAN", "program": "dft", "known_error": "In our tests its isomer shifts missed 11 measured ones by 0.06 mm/s on average, of a range of 1.9."}, "notes": ["The parameters are for atoms at rest. Velocities are for the γ ray of 89.4 keV. The coupling is eQVzz, for the excited level's tabulated quadrupole moment Q of +231 mb (Stone, IAEA, INDC(NDS)-0833, 2021).", "The isomer shift is against Ru metal, from the density at the nucleus by a straight line that is fitted to the measured shifts of 11 sites. Four of those are complex ions, which we calculated in salts of our own choice. We haven't compared this nucleus's calculated couplings with measured ones.", "Spin–orbit coupling is left out, which can move the gradients at and beside Pt. In our tests it moved some heavy elements' by next to nothing, and Bi's in Bi₂Se₃ by over half."], "values": {"sites": {"Ru": {"isomer_shift_mm_per_s": -0.24, "quadrupole_coupling_mm_per_s": -0.11, "Vzz_1e21_V_per_m2": -1.45, "asymmetry": 0, "Vzz_axis": "along c"}}}, "structure": {"cell": {"a": 2.754, "c": 11.849}, "sites": [["Ru", "1a", 0, 0, 0], ["Pt", "1d", 0.5, 0.5, 0.5], ["Pt", "2g", 0, 0, 0.3292], ["Pt", "2h", 0.5, 0.5, 0.1571]], "relaxed_in": "r²SCAN", "starting_structure": "a calculated one from the Alexandria database"}, "ground_state": {"method": "r²SCAN", "program": "dft", "energy_above_hull_meV_per_atom": 6, "magnetic_order": "none"}, "notes_on_the_results": {"notes": ["By Löwdin's projections, Ru's d orbitals hold 7.18 electrons, and dxy + dx²−y² − (dxz + dyz)/2 − dz² is +0.01, with z along the axis of Vzz. These counts move charge from anions to cations, so they compare only between sites with like neighbours, and to about 0.03 electron. A positive imbalance makes Vzz more positive, but uneven p orbitals, which aren't counted, often outweigh it."]}, "run_times": {"this_property": ["r²SCAN single point with electric field gradients (6 atoms, 4,410 k-points): 12 s on 16 vCPUs (AMD EPYC).", "r²SCAN single point with electric field gradients (6 atoms, 2,048 k-points): 23 s on 4 vCPUs (AMD EPYC).", "r²SCAN single point (6 atoms, 972 k-points): 21 s on 4 vCPUs (AMD EPYC).", "Together these used 6.1 vCPU-minutes."]}}